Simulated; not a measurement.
{"formula": "Hf6NiAl2", "space_group": "P-62m", "property": "optical response and colour of a metal", "method": {"name": "r²SCAN", "program": "dft", "known_error": "In our tests on 21 metals, its reflectance near 633 nm missed the measured one by 4 percentage points in the median, but by 19 to 28 in copper, TiN and AuAl₂, and in an earlier test by 38 in VN."}, "notes": ["The spectrum is that of independent particles, without local fields or spin–orbit coupling. The free electrons' damping isn't calculated, but taken as 0.1 eV. The transitions between bands are smeared by 0.1 eV, and their lifetimes, which would smooth peaks and dips, are left out.", "A reflectance is a flat surface's at normal incidence, and the colour is that of its mirror reflection in daylight. They and ε are means over polarisations. The film is free-standing and has that mean ε, and the sunlight is AM1.5G. The sphere is far smaller than the wavelength, and a value for a range is a mean over photon energy.", "The lowest plasmon is taken as the first energy at which ε₁ rises through zero with an ε₂ under 2, or under 5 if that zero is sharp. The strongest peak of energy loss can lie far higher. Over 8 eV ε₁ often grazes zero, so the plasmon can be many eV wide, and another zero could have counted. Its energy hasn't been tested against measurement."], "structure": {"cell": {"a": 7.816, "c": 3.312}, "sites": [["Hf", "3f", 0.3994, 0, 0], ["Hf", "3g", 0.7466, 0, 0.5], ["Ni", "1a", 0, 0, 0], ["Al", "2d", "1/3", "2/3", 0.5]], "relaxed_in": "r²SCAN", "starting_structure": "a calculated one from the Materials Project"}, "values": {"unscreened_plasma_energy_of_free_electrons_eV": 3.85, "least_unscreened_plasma_energy_over_polarisations_eV": 1.89, "polarisation_of_plasmon_and_onset": "along c", "lowest_plasmon_eV": 16.26, "interband_onset_eV": null, "reflectance_percent": {"450 nm": 52, "550 nm": 53, "633 nm": 52, "650 nm": 52}, "permittivity_at_633_nm": {"ε1": 5.1, "ε2": 22}, "interband_ε2": {"0.5 eV": 45, "0.75 eV": 32, "1 eV": 21, "1.25 eV": 19, "1.5 eV": 18, "2 eV": 21, "3 eV": 12, "5 eV": 8.9}, "colour_CIELAB": {"L*": 78, "a*": -1, "b*": 0, "C*": 1}, "sunlight_absorbed_by_an_opaque_piece_percent": 45, "daylight_through_a_10_nm_film_percent": 21, "width_of_hyperbolic_range_eV": 0.0, "absorption_of_a_small_sphere_in_water_um2_per_um3": {"400 to 700 nm": 15, "700 to 1350 nm": 5.8}, "mean_interband_ε2_from_800_to_2500_nm": 25}, "ground_state": {"method": "r²SCAN", "program": "dft", "energy_above_hull_meV_per_atom": 0, "magnetic_order": "none"}, "notes_on_the_results": {"notes": ["The free electrons' plasma energy is 3.85 eV (1.9 across c and 6.1 along c). The plasmon is given for light polarised along c, where the crystal conducts best. That polarisation's ε₁ first rises through zero at 1.71 eV, but with an ε₂ of 16 that is too damped to count as a plasmon. The lowest zero that is sharp, or has little loss, is the plasmon at 16.26 eV.", "For light polarised along c, the ε₂ of the transitions between bands is already over 1 at 0.3 eV, the lowest energy that is looked at, so no onset is given. A clear window, in which it stays under 1 just above the plasmon, is looked for only where the plasmon lies under 5 eV.", "The absorption of a small sphere of it in water has no strong, clear peak between 0.5 and 5 eV, but rises to 56 μm² per μm³ by 5 eV. The sphere's plasmon needs ε₁ near −3.5 and a small ε₂.", "From 0.33 eV to 1.70 eV, ε₁ is negative for one polarisation and positive for another, and that is the widest of several such stretches. But to count as hyperbolic it has to be larger in size than ε₂ in both, and no such range is 0.05 eV wide. Within that stretch it comes nearest at 1.34 eV, where ε is 8.8 + 22i across c and −5.9 + 14i along c."]}, "run_times": {"this_property": ["r²SCAN single point with independent-particle optics (9 atoms, 468 k-points, 180 bands, k·p interpolation between the k-points): 2.0 min on 4 vCPUs (AMD EPYC)."]}}